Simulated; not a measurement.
{"formula": "Ca8IrGa2", "space_group": "C2/m", "property": "optical response and colour of a metal", "method": {"name": "r²SCAN", "program": "dft", "known_error": "In our tests on 21 metals, its reflectance near 633 nm missed the measured one by 4 percentage points in the median, but by 19 to 28 in copper, TiN and AuAl₂, and in an earlier test by 38 in VN."}, "notes": ["The spectrum is that of independent particles, without local fields or spin–orbit coupling. The free electrons' damping isn't calculated, but taken as 0.1 eV. The transitions between bands are smeared by 0.1 eV, and their lifetimes, which would smooth peaks and dips, are left out.", "A reflectance is a flat surface's at normal incidence, and the colour is that of its mirror reflection in daylight. They and ε are means over polarisations. The film is free-standing and has that mean ε, and the sunlight is AM1.5G. The sphere is far smaller than the wavelength, and a value for a range is a mean over photon energy.", "The lowest plasmon is taken as the first energy at which ε₁ rises through zero with an ε₂ under 2, or under 5 if that zero is sharp. The strongest peak of energy loss can lie far higher. Over 8 eV ε₁ often grazes zero, so the plasmon can be many eV wide, and another zero could have counted. Its energy hasn't been tested against measurement."], "values": {"unscreened_plasma_energy_of_free_electrons_eV": 1.97, "least_unscreened_plasma_energy_over_polarisations_eV": 1.89, "polarisation_of_plasmon_and_onset": "none, as they are those of the mean ε", "lowest_plasmon_eV": 10.61, "interband_onset_eV": null, "reflectance_percent": {"450 nm": 53, "550 nm": 53, "633 nm": 56, "650 nm": 56}, "permittivity_at_633_nm": {"ε1": -4.3, "ε2": 16}, "interband_ε2": {"0.5 eV": 36, "0.75 eV": 31, "1 eV": 27, "1.25 eV": 19, "1.5 eV": 21, "2 eV": 15, "3 eV": 6.7, "5 eV": 4.0}, "plasmonic_quality_−ε1/ε2_at_633_nm": 0.28, "colour_CIELAB": {"L*": 78, "a*": 0, "b*": 2, "C*": 2}, "sunlight_absorbed_by_an_opaque_piece_percent": 46, "daylight_through_a_10_nm_film_percent": 33, "width_of_hyperbolic_range_eV": 0.0, "absorption_of_a_small_sphere_in_water_um2_per_um3": {"400 to 700 nm": 27, "700 to 1350 nm": 6.6}, "mean_interband_ε2_from_800_to_2500_nm": 26}, "structure": {"cell": {"a": 18.282, "b": 5.236, "c": 7.078, "beta": 107.77}, "sites": [["Ca", "4i", 0.0937, 0, 0.4208], ["Ca", "4i", 0.1553, 0, 0.9548], ["Ca", "4i", 0.2911, 0, 0.6981], ["Ca", "4i", 0.4722, 0, 0.1981], ["Ir", "2a", 0, 0, 0], ["Ga", "4i", 0.3168, 0, 0.2911]], "relaxed_in": "r²SCAN", "starting_structure": "a calculated one from the Alexandria database"}, "ground_state": {"method": "r²SCAN", "program": "dft", "energy_above_hull_meV_per_atom": 46, "magnetic_order": "none"}, "notes_on_the_results": {"notes": ["The free electrons' plasma energy is 1.97 eV (2.1 along b, 1.9 at 31° from c and 1.9 at 14° from a). The mean ε₁ first rises through zero at 0.51 eV, but with an ε₂ of 38 that is too damped to count as a plasmon. The lowest zero that is sharp, or has little loss, is the plasmon at 10.61 eV.", "The mean ε₂ of the transitions between bands is already over 1 at 0.3 eV, the lowest energy that is looked at, so no onset is given. A clear window, in which it stays under 1 just above the plasmon, is looked for only where the plasmon lies under 5 eV.", "At 633 nm, by axis, ε is −7.9 + 16i perpendicular to the bc plane, −3.1 + 18i along c and −2.0 + 13i along b. Depending on the polarisation, the reflectance runs from 50 to 62%, a contrast of 12 points.", "The absorption of a small sphere of it in water has no strong, clear peak between 0.5 and 5 eV, but rises to 104 μm² per μm³ by 5 eV. The sphere's plasmon needs ε₁ near −3.5 and a small ε₂.", "From 0.32 eV to 1.24 eV, ε₁ is negative for one polarisation and positive for another, and that is the widest of several such stretches. But to count as hyperbolic it has to be larger in size than ε₂ in both, and no such range is 0.05 eV wide. Within that stretch it comes nearest at 0.52 eV, where ε is −12 + 33i along b and 14 + 42i at 6° from a."]}, "run_times": {"this_property": ["r²SCAN single point with independent-particle optics (11 atoms, 200 k-points, 100-point k-mesh for the optics, 195 bands, k·p interpolation between the k-points): 54 s on 16 vCPUs (AMD EPYC)."]}}